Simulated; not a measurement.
{"formula": "In5.333Sc0.667WO12", "space_group": "R-3", "property": "random alloy", "of": {"alloy": "(In1-xScx)6WO12", "x": 0.111}, "method": {"name": "r²SCAN on a special quasirandom cell of 114 atoms, at 0 K and without the entropy of mixing; the gap is HSE06's without spin–orbit coupling, self-consistent on one k-point, plus what a dense mesh adds in the end members, and with degenerate band edges averaged", "program": "The DFT code, and icet 4.0 for the arrangement", "known_error": "In our tests on 25 oxides of early transition metals to which it gave 2 to 4 eV, HSE06 missed the measured gap, mostly an edge of absorption, by 0.4 eV on average, and was usually too wide."}, "notes": ["In our tests two codes' mixing energies differed by up to 1.3 meV per atom, which here would be 0.04 eV in the interaction parameter.", "The cell holds only 4 Sc atoms, so it is a rough stand-in for a random alloy, above all for the bowing.", "The distances are means over each shared site's 6 nearest atoms."], "structure": {"cell": {"a": 9.488, "c": 8.93}, "sites": [[{"In": 0.889, "Sc": 0.111}, "18f", 0.0333, 0.2493, 0.644], ["W", "3a", 0, 0, 0], ["O", "18f", 0.0184, 0.1778, 0.8812], ["O", "18f", 0.0197, 0.2185, 0.3946]], "relaxed_in": "r²SCAN", "starting_structure": "one between the relaxed In6WO12 and Sc6WO12, both begun in the structure of In6WO12, which is a measured one from the Crystallography Open Database"}, "values": {"band_gap_eV": 3.93, "band_gap_with_spin_orbit_eV": 3.93, "gap_type": "direct", "valence_top_at": "Γ", "conduction_bottom_at": "Γ", "bowing_at_this_x_eV": -0.83, "bowing_with_spin_orbit_eV": -1.0, "end_members_gaps_in_this_structure_eV": {"In6WO12": 3.7, "Sc6WO12": 4.68}, "mixing_energy_meV_per_atom": 6.0, "interaction_parameter_eV_per_shared_site": 0.193, "formation_energy_eV_per_atom": -2.115, "density_g_per_cm3": 7.28, "volume_Å3_per_atom": 12.22, "volume_above_vegards_law_percent": 0.1, "mean_nearest_neighbour_distances_Å": {"In–O": 2.19, "Sc–O": 2.15}}, "ground_state": {"method": "r²SCAN", "program": "dft", "energy_above_hull_meV_per_atom": 17}, "notes_on_the_results": {"notes": ["The bowing is of the gap at Γ, which is 3.72 eV in In6WO12 and 4.84 in Sc6WO12.", "Among measured and predicted phases the hull is of In2O3 (Ia-3) and Sc2W3O12 (Pbcn), and lies 11 meV per atom below the end members in this structure, from which the mixing energy is taken.", "The structure is the supercell's average, in In6WO12's symmetry, and the atoms lie up to 0.12 Å from its sites. A learned potential took the relaxation's first steps, and DFT finished it.", "The formation energy is relative to tetragonal In, hcp Sc (ferromagnetic in r²SCAN, unlike the real metal; the moments lower that metal by about 40 meV per Sc atom), bcc W and O₂ molecules."]}, "run_times": {"this_property": ["r²SCAN single point, 3 runs (19 atoms): from 4 s (28 k-points) to 19 s (54 k-points, spin-polarised) on 4 vCPUs, summing to 39 s.", "r²SCAN relaxation (19 atoms, 54 k-points, 4 steps): 9 s on 4 vCPUs (AMD EPYC 9R45).", "r²SCAN single point with band energies, 2 runs (19 atoms, 54 k-points): 7 s (bands at 6 k-points) and 15 s (bands at 62 k-points) on 4 vCPUs.", "r²SCAN+SOC single point with band energies (19 atoms, 28 k-points, bands at 10 k-points): 7 s on 16 vCPUs (AMD EPYC).", "The learned potential PET-MAD, first guess at the structure, which DFT may not use (19 atoms): 12 s on 4 vCPUs (AMD EPYC).", "r²SCAN single point, 5 runs (19 atoms): from 17 s (48 k-points) to 27 s (54 k-points, spin-polarised) on 4 vCPUs (Intel Xeon), summing to 1.7 min.", "r²SCAN relaxation, 3 runs: from 6 s (19 atoms, 54 k-points, 2 steps) to 1.9 min (114 atoms, 2×2×2 k-mesh, 5 steps) on 16 vCPUs (Intel Xeon), summing to 2.1 min.", "r²SCAN relaxation (19 atoms, 3×3×3 k-mesh, 7 steps): 17 s on 4 vCPUs (Intel Xeon).", "r²SCAN single point with band energies, 3 runs: from 9 s (19 atoms, 54 k-points, bands at 70 k-points) to 34 s (114 atoms, 1 k-point, bands at 6 k-points) on 16 vCPUs (Intel Xeon), summing to 57 s.", "r²SCAN single point with band energies, 4 runs (19 atoms): from 8 s (6 k-points, bands at 4 k-points) to 14 s (54 k-points, bands at 15 k-points) on 4 vCPUs (Intel Xeon), summing to 44 s.", "The learned potential PET-MAD, relaxations of the shaken end members, with the choice of their supercell (114 atoms): 59 s on 4 vCPUs (AMD EPYC).", "HSE06 single point with band energies, 4 runs (19 atoms, bands at 4 k-points): from 17 s (3×3×3 k-mesh) to 60 s (54 k-points) on 16 vCPUs (Intel Xeon), summing to 2.9 min.", "icet and the learned potential PET-MAD, search for a special quasirandom structure, and its relaxation to start DFT from (114 atoms): 96 s on 4 vCPUs (AMD EPYC).", "r²SCAN+SOC single point with band energies, 2 runs (19 atoms, 6 k-points, bands at 4 k-points): 23 s each on 4 vCPUs (Intel Xeon).", "r²SCAN+SOC single point with band energies (114 atoms, 1 k-point, bands at 1 k-point): 60 s on 16 vCPUs (Intel Xeon).", "HSE06 single point with unfolded bands (114 atoms, 1 k-point, bands at 4 k-points): 34 min on 16 vCPUs (Intel Xeon).", "Together these used 12 vCPU-hours.", "Of these, the runs added for a random alloy's supercell (methods run: r²SCAN, a learned potential, HSE06, r²SCAN+SOC) used 12 vCPU-hours.", "A calculation may also rest on runs that weren't added for it.", "Its runs, timed or not, include those on its pure end members."]}}